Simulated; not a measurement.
{"formula": "GeO2", "space_group": "P4_2/mnm", "property": "a dopant's or impurity's charge states, levels and formation energy", "of": {"defect": "interstitial Zn"}, "series": ["Guests between the atoms in GeO2 (P4_2/mnm)", "Zn between the atoms in different crystals"], "results": {"r²SCAN": {"method": {"name": "r²SCAN supercell at one k-point, searched from several starting structures in PBEsol, corrected for its size, and set against HSE06's band edges, with the energies of the states that are stable or nearly so from a larger supercell of 234 atoms", "program": "VASP 6.6.1 for the supercells and the alignment of the band edges, and our DFT code for the host's permittivities, gap in HSE06 and competing phases, with our own scripts for the search, the relaxations and the size correction", "known_error": "As it's run here, against 10 measured levels of interstitials (all in Si or Ge), this method was 0.08 eV off on average, or 7% of the gap (18% at worst), where guessing mid-gap is 27% off. Any that it didn't find in the gap (2) count as at its edge. That passed our mark. The tests of the method as it's run here weren't blind: the calculation, and our rules for which values count, were refined after results on those cases had been seen, though nothing was fitted to them. Formation energies were checked only for 8 interstitial 3d metals in Si, and were 0.43 eV (16%) from measured ones on average, and mostly too low.", "formation_energies": "They are VASP's, all lowered by 0.34 eV, which is our DFT code's difference from it on single points at a charge of +2, each with its own elements. That is because VASP's PAW files here are lighter. The codes' difference can change with the guest's valence and bonds, so at another charge most of that shift may not apply."}, "values": {"host_band_gap_in_HSE06_eV": 3.76, "stable_charges": [2, 1], "further_charges_may_be_stable": true, "transition_levels": [{"charges": "+2/+1", "above_valence_band_eV": null, "below_conduction_band_eV": null}], "formation_energy_with_fermi_level_at_valence_band_top_eV": {"+2": -1.56, "+1": null}, "formation_energy_with_fermi_level_in_mid_gap_eV": 2.19, "growth_for_these_energies": {"favours_the_defect": "most", "chemical_potentials_from_elements_at_0_K_eV": {"Zn": -0.7}, "in_equilibrium_with": ["elemental Ge", "solid Zn₂GeO₄ from Alexandria"]}, "unpaired_electrons": {"+2": 0, "+1": 1}}, "bader_charges": {"method": "Bader's partition of r²SCAN's density in our DFT code, on VASP's structures and spins, in units of e. They are usually much smaller than formal charges.", "by_the_cell's_charge": {"+2": {"guest": 1.33, "nearest_neighbours": [{"element": "O", "count": 6, "mean_charge": -1.29, "in_the_perfect_crystal": -1.3}]}}}, "second_code": {"method": "Our DFT code repeated the stable states in r²SCAN as single points on VASP's structures and spins, with its own PAW files and its own energies of the elements. It then searched each for a lower electronic state, with the spin free and the atoms held. The structures, the band edges, any change in a larger supercell and any hydrogen-like estimate are taken from the first calculation, so those aren't checked. For a localised carrier only the closed shell at its structure was repeated, since its energy is taken from that.", "formation_energy_from_the_elements_in_mid_gap": {"dft_eV": 1.5, "difference_as_percent": -18.6}, "search_by_charge": {"+2": "It found no state more than 0.05 eV lower."}}}, "HSE06": {"method": {"name": "HSE06 supercell at one k-point, with the atoms relaxed from where r²SCAN left them after a search in PBEsol, and corrected for its size, with r²SCAN's changes of energy in a larger supercell of 234 atoms", "program": "Our DFT code, after the semilocal runs in VASP 6.6.1, with our own scripts for the search, the relaxations and the size correction", "known_error": "As it's run here, against 9 measured levels of interstitials (all in Si or Ge), this method was 0.13 eV off on average, or 12% of the gap (28% at worst), where guessing mid-gap is 26% off. Any that it didn't find in the gap (2) count as at its edge. That missed our pass mark, since it lacked over a fifth of the levels. It gave no value for 1 more. The tests of the method as it's run here weren't blind: the calculation, and our rules for which values count, were refined after results on those cases had been seen, though nothing was fitted to them."}, "values": {"host_band_gap_eV": 3.78, "stable_charges": [2, 1, 0], "further_charges_may_be_stable": true, "transition_levels": [{"charges": "+2/+1", "rests_on": "a hydrogen-like model with r²SCAN's band mass", "above_valence_band_eV": 3.69, "below_conduction_band_eV": 0.09, "kind": "shallow donor"}, {"charges": "+1/0", "rests_on": "a hydrogen-like model with r²SCAN's band mass", "above_valence_band_eV": 3.75, "below_conduction_band_eV": 0.02, "kind": "shallow donor"}]}}, "DD-RSH-CAM": {"method": {"name": "DD-RSH-CAM supercell at one k-point, with the atoms relaxed from where r²SCAN left them after a search in PBEsol, and corrected for its size, with r²SCAN's changes of energy in a larger supercell of 234 atoms", "program": "Our DFT code, after the semilocal runs in VASP 6.6.1, with our own scripts for the search, the relaxations and the size correction", "known_error": "As it's run here, against 9 measured levels of interstitials (all in Si or Ge), this method was 0.23 eV off on average, or 20% of the gap (54% at worst), and mostly too high, where guessing mid-gap is 26% off. Any that it didn't find in the gap (2) count as at its edge. That missed our pass mark, since it lacked over a fifth of the levels. It gave no value for 1 more. The tests of the method as it's run here weren't blind: the calculation, and our rules for which values count, were refined after results on those cases had been seen, though nothing was fitted to them."}, "values": {"host_band_gap_eV": 5.19, "stable_charges": [2, 1, 0], "further_charges_may_be_stable": true, "transition_levels": [{"charges": "+2/+1", "rests_on": "a hydrogen-like model with r²SCAN's band mass", "above_valence_band_eV": 5.11, "below_conduction_band_eV": 0.09, "kind": "shallow donor"}, {"charges": "+1/0", "rests_on": "a hydrogen-like model with r²SCAN's band mass", "above_valence_band_eV": 5.17, "below_conduction_band_eV": 0.02, "kind": "shallow donor"}]}}}, "formation_energy_from_the_elements_in_mid_gap": {"about": "The guest comes from its element at 0 K, and any atom that it replaces returns to its own, so no compound limits their chemical potentials. The Fermi level is in the middle of HSE06's gap, and each method has its own lowest charge there. The elements have r²SCAN's structures and magnetic orders in each method, but for weak moments and moves worth under 0.05 eV, and any change that r²SCAN found in a larger supercell is added in each. Unless it's noted otherwise, the r²SCAN and rev-vdW-DF2 values are VASP's, shifted by our DFT code's difference from it on single points in r²SCAN. The HSE06 value comes from the same code and supercells as its levels, with no dispersion forces. The rev-vdW-DF2 value comes from single points in VASP on r²SCAN's structures and spins, at each charge within 0.5 eV of the lowest in r²SCAN. HSE06's and rev-vdW-DF2's formation energies haven't been checked against measurements. The shift of VASP's values is 0.34 eV downwards.", "r²SCAN": {"program": "VASP, shifted towards our DFT code", "charge": 2, "energy_eV": 1.5}, "HSE06": {"program": "our DFT code", "charge": 2, "energy_eV": 1.53, "by_charge_with_fermi_level_at_valence_band_top_eV": {"+2": -2.25}}, "rev-vdW-DF2": {"program": "VASP, shifted towards our DFT code", "charge": 2, "energy_eV": 1.69}, "agreement": {"on_the_sign": "they agree", "spread_eV": 0.19, "spread_as_percent_of_the_mean_size": 12}}, "explaining_quantities": {"about": "These are for the first supercell, and the charges that came out stable, except those whose energy is only an estimate. Each functional relaxes from the last one's structure, and stops once it's predicted to gain under 8 meV more (16 in r²SCAN, after its first step), so distances may be a few hundredths of an Å off its own minimum, or still the last one's. One k-point can split bonds that should be equal, by as much as 6% for a soft centre in a narrow gap, and so a splitting of that size doesn't show a real distortion. A guest's move off its site may be false too. Orbitals are Kohn–Sham ones at the supercell's one k-point, which misses the band edges, and count from that functional's own valence-band top with no correction for the cell's charge, so they aren't transition levels. The nearest atoms needn't all be bonded.", "host_band_edges_on_r²SCAN's_structure_with_the_mean_potentials_aligned": {"r²SCAN": {"valence_band_top_eV": 0.0, "conduction_band_bottom_eV": 2.48}, "HSE06": {"valence_band_top_eV": -0.94, "conduction_band_bottom_eV": 2.82}}, "host_static_permittivity_in_r²SCAN_principal_values": [10.5, 14.3, 14.3], "r²SCAN": {"moments_and_shares": "within VASP's atomic spheres", "by_charge": {"+2": {"nearest_atoms_Å": {"O": [1.85, 1.85, 2.08, 2.08, 2.09, 2.09]}, "largest_move_of_a_host_atom_Å": 0.28, "the_cell's_moment_μB": 0, "highest_filled_orbital": {"eV": -0.21, "percent_on_the_guest": 8}, "lowest_empty_orbital": {"eV": 3.36, "percent_on_the_guest": 0}}, "+1": {"is_settled": false, "nearest_atoms_Å": {"O": [1.84, 1.89, 1.98, 2.02, 2.28]}, "largest_move_of_a_host_atom_Å": 0.48, "percent_of_the_trapped_carrier_on_the_guest": 5}}}, "HSE06": {"moments_and_shares": "Hirshfeld's and Voronoi's, in our DFT code", "by_charge": {"+2": {"nearest_atoms_Å": {"O": [1.85, 1.85, 2.09, 2.09, 2.09, 2.09]}, "largest_move_of_a_host_atom_Å": 0.3, "the_cell's_moment_μB": 0, "highest_filled_orbital": {"eV": -0.22, "percent_on_the_guest": 4}, "lowest_empty_orbital": {"eV": 4.74, "percent_on_the_guest": 0}}}}, "DD-RSH-CAM": {"moments_and_shares": "Hirshfeld's and Voronoi's, in our DFT code", "by_charge": {"+2": {"nearest_atoms_Å": {"O": [1.84, 1.85, 2.09, 2.09, 2.09, 2.09]}, "largest_move_of_a_host_atom_Å": 0.32, "the_cell's_moment_μB": 0, "highest_filled_orbital": {"eV": -0.25, "percent_on_the_guest": 1}, "lowest_empty_orbital": {"eV": 6.29, "percent_on_the_guest": 0}}}}}, "structure": {"host": {"relaxed_in": "r²SCAN", "relaxed_by": "our DFT code", "cell": {"a": 4.412, "c": 2.87}, "sites": [["Ge", "2a", 0, 0, 0], ["O", "4f", 0.3061, 0.3061, 0]], "starting_structure": "a measured one from the Crystallography Open Database"}, "defect_in_r²SCAN": {"supercell_vectors_Å": [[0.0, 8.823, -5.74], [8.823, 0.0, -5.74], [-8.823, 0.0, -5.74]], "the_16_nearest_atoms_from_the_guest_by_charge_Å": {"+2": [["O", 1.01, -1.55, 0.0], ["O", -1.01, 1.55, 0.0], ["O", -1.34, -0.83, -1.36], ["O", 1.34, 0.83, -1.36], ["O", -1.34, -0.83, 1.37], ["O", 1.34, 0.83, 1.37], ["Ge", 2.49, 0.01, 0.0], ["Ge", -2.49, -0.01, 0.0], ["Ge", 0.02, -2.34, -1.46], ["Ge", 0.02, -2.34, 1.47], ["Ge", -0.02, 2.35, -1.46], ["Ge", -0.02, 2.34, 1.47], ["O", -0.87, -3.08, 0.0], ["O", 0.86, 3.08, 0.0], ["O", 0.85, -1.36, -2.83], ["O", -0.85, 1.36, -2.84]], "+1, not settled": [["O", 1.75, 0.59, 0.04], ["O", -1.39, -1.29, 0.04], ["O", -0.86, 0.95, -1.51], ["O", -0.84, 0.95, 1.57], ["O", 0.89, -1.62, -1.34], ["O", 0.9, -1.63, 1.42], ["Ge", 0.16, 2.34, 0.04], ["Ge", 0.1, -2.69, 0.04], ["Ge", -2.25, -0.34, -1.46], ["Ge", -2.24, -0.34, 1.53], ["Ge", 2.43, -0.35, -1.41], ["Ge", 2.42, -0.35, 1.49], ["O", -3.0, 0.52, 0.04], ["O", 1.46, 0.53, -2.8], ["O", 1.46, 0.52, 2.88], ["O", -1.32, -1.23, -2.84]]}}}, "notes": {"on all the methods": ["Charges from +2 to 0 were calculated, in a supercell of 96 atoms whose images lie 10.5 Å apart. There, at one mean-value k-point, away from Γ, VASP relaxed 20 defect structures with PBEsol, and then, with r²SCAN, the best at each charge that the defect held. A relaxation stops, often at its first step in the second functional, once it is predicted to gain under 4 meV more in the first or 8 meV in the second (16 after its first step), and that gain is counted. One that runs out of steps may have up to 50 meV left. The size correction (after Kumagai and Oba) uses a static permittivity of 10.5 to 14.3 by axis. Of the structures in PBEsol, 12 began from random places, at a charge of +2. Where PBEsol left other forms near the best there, the lowest few were relaxed in r²SCAN too. That stage found no clearly lower state that is counted.", "Only its likeliest places and some random ones were calculated, so a lower one may have been missed.", "A guest that takes a host atom's site, and leaves that atom between the others, can count as this defect too, but the search often misses such forms. The values aren't compared with those of the two as separate defects, which may cost less.", "Only the nearest neighbours are listed, so longer bonds may be left out.", "Every value leaves out spin–orbit coupling, which in r²SCAN hardly changes the host's gap.", "The host was relaxed with its symmetry kept. On a coarser k-mesh that both codes took, VASP's gap with the supercell's PAW files differs from our DFT code's in HSE06 by −0.042 eV (−1.1%), and in DD-RSH-CAM by −0.134 eV (−2.6%). The conduction-band bottom is set by our DFT code's gap, so depths below it from VASP's cells would change by as much against VASP's own.", "DD-RSH-CAM's share of exact exchange comes from the electronic permittivity in r²SCAN, and wasn't made self-consistent. Fitted to the screening in the random-phase approximation on r²SCAN's bands, its inverse range is 1.53 Å⁻¹.", "The search can still miss a lower structure. In 91 settled defects of a random sample, twelve further random starting structures at each charge that they held lowered the least energy at some Fermi level by over 0.1 eV in 11, in r²SCAN's first supercell. The median of those falls was 0.4 eV (17% of the gap), and the largest 1.9 eV. Counting unstable charges too, 27 of 424 states fell by over 0.1 eV. This record's values include no such further random structures.", "To scale any error here, 0.1 eV is 2.7% of this crystal's gap in HSE06. The tests and other runs of ours that the methods' notes cite mostly used earlier builds of the programs."], "on r²SCAN": ["Aligned by the mean electrostatic potential, HSE06's valence-band top lies 0.94 eV below r²SCAN's, and its conduction-band bottom 0.34 eV above r²SCAN's, whose gap is 2.48 eV with the supercell's settings. Unless it is said below, a deep level stays put while those edges move, so its depth changes by that edge's shift.", "With r²SCAN, VASP also relaxed the states that are stable or nearly so in a larger supercell, of 234 atoms whose images lie 13.5 Å apart, and corrected them likewise. That changed their energies by −0.05 eV at +2 and −0.17 eV at +1 with the electron trapped. The results include those changes, while the structures and the relaxation that follows a capture are the first cell's. Any other charge takes the change of the nearest one that was repeated without a trapped carrier. Counting from the valence-band top, the first cell alone gave (+2/+1) at 3.66 eV; (+1/0) not settled. Not all of that is settled. A still larger cell might move (+2/+1) by up to as much again, either way.", "It isn't known whether the defect can turn negative.", "At a charge of +2, it has 6 O at 1.85 to 2.09 Å. At a charge of +1 the defect has the localised electron. 35% of its orbital is on one Ge, with 38% in all on five O nearby. The Ge's 6 bonds to O, of 1.83 to 2.04 Å, change by between −0.06 and +0.41 Å. The Ge moves 0.34 Å relative to those neighbours. Two other bonds of 2.15 Å, each between one Ge and one O, shorten by between 0.16 and 0.25 Å. Farther out, one Zn at 2.77 Å moves most, by 1.44 Å.", "From its element at 0 K, whatever else that would form, it costs 0.70 eV less.", "The following capture's numbers are only for information, and aren't settled, since the energy of one of its two charges isn't. At a charge of +1 the defect can capture a hole from the valence-band top, which frees 3.54 eV. The atoms then move, by 4.0 amu^½ Å in mass-weighted distance, and give 1.59 eV to phonons, so the emission peaks at 1.95 eV. Of that relaxation, 0.34 eV is the correction for the cell's size, mostly for the ions' polarisation beyond it. The motion and its forces are only those within the cell. By the forces that set off that motion, the phonons' mean energy is 60 meV, and so the Huang–Rhys factor is 26. That makes the band 0.73 eV wide at half its height in the cold, and 0.80 eV at 300 K. The two states' parabolas cross 0.60 eV up, which is the classical barrier to capture without light. Any error in HSE06's gap passes into these energies.", "At a charge of +1 the electron is loosely trapped. In our tests such ones came out up to 1.1 eV deeper than in HSE06, so that charge's energy and levels aren't settled. Whether a charge more negative than +1 is stable isn't known, since that turns on an energy that this method can't give.", "These numbers aren't settled, and are only for information. With the Fermi level at the valence-band top, the formation energy came out at 1.98 eV at a charge of +1 and 5.71 eV or less at 0. A bound isn't a run's energy, but that of the next charge with a weakly bound carrier added. A localised carrier's energy is from an orbital of the distorted cell without it, and moves with its band edge from r²SCAN to HSE06. Counted from the valence-band top, the runs put the level (+2/+1) at 3.54 eV.", "O₂ is taken as no richer than at 1000 K and 1 bar, and all else is at 0 K. With the Fermi level less than 0.78 eV above the valence-band top its energy is below zero, so it would form until it had pushed the Fermi level back.", "HSE06 often makes so wide a gap too narrow, by a few tenths of an eV or, in the widest, by over 2 eV, so levels may lie further from one edge or both than is given, and one just inside the true gap may be missed. The edges' error also passes into the formation energies of charged states, and of those with a shallow or localised carrier.", "The chemical potentials rest on energies at 0 K in r²SCAN, by our DFT code, of the elements, the host and any competing phases, each relaxed within its symmetry and searched for lower magnetic states in small cells. Those phases were picked from lists of known and predicted crystals by earlier calculations and learned potentials' estimates, so one may have been missed. Unmeasured cells that seem to be only the host with a little of the guest weren't counted."], "on HSE06": ["Our DFT code then relaxed the perfect cell and two of the defect's structures in HSE06, on the same lattice. The perfect cell's atoms moved by up to 0.01 Å, which gained 0.04 eV, and the defect's structures were given the same moves beforehand. The valence-band top and the gap of 3.78 eV are HSE06's by our DFT code for the crystal's own cell, whose atoms were relaxed likewise, but on a k-mesh and with its symmetry kept. That widened the gap by 0.02 eV.", "At each structure's end our DFT code searched for a lower electronic state, with the net spin free. The atoms were held in that search, so it can miss a state that is lower only once they have moved. For the states that count it found none more than 0.03 eV lower.", "With r²SCAN, VASP also relaxed the states that are stable or nearly so in a larger supercell, of 234 atoms whose images lie 13.5 Å apart, and corrected them likewise. That changed their energies by −0.05 eV at +2 and −0.17 eV at +1. HSE06 wasn't run in that cell, and its energies at those charges are given the same changes. A still larger cell might move a level by up to as much again, either way. Any other charge takes the change of the nearest one that was repeated without a trapped carrier. Where its own electron is spread and not trapped, that state takes the change of the one without it.", "As the Fermi level rises through the gap, the defect's charge goes from +2 to +1, then 0. (+2/+1) is shallow: no deeper state of its electron was found, and a hydrogen-like model with a calculated band mass of 0.27 free-electron masses binds it by roughly 0.087 eV. (+1/0) is shallow: no deeper state of its electron was found, and a hydrogen-like model with a calculated band mass of 0.27 free-electron masses binds it by roughly 0.022 eV. No negative state was found to be stable in the gap.", "Counting from the valence-band top, the study from r²SCAN's energies, in HSE06's gap of 3.76 eV on r²SCAN's structure, has (+2/+1) at 3.54 eV; (+1/0) not settled. That study's energy at a charge of +1 isn't plain r²SCAN's, whose self-interaction tends to spread a carrier. The trapped electron's energy is taken from its orbital, as calculated in the same structure without that carrier. Not all of that study's levels are settled.", "At a charge of +2, it has 6 O at 1.85 to 2.09 Å.", "The defect's own relaxation in HSE06 gained 0.05 eV at +2 and 0.04 eV at +1.", "No run was made at a negative charge, since the search stops where PBEsol shows no level of the defect's own for more electrons, so such a state isn't ruled out.", "A shallow level's depth isn't the hybrid's own, since the model takes the mass and permittivity that the study in r²SCAN used. HSE06 often makes so wide a gap too narrow, by a few tenths of an eV or, in the widest, by over 2 eV, so levels may lie further from one edge or both than is given, and one just inside the true gap may be missed."], "on DD-RSH-CAM": ["Our DFT code then relaxed the perfect cell and two of the defect's structures in DD-RSH-CAM, on the same lattice. The perfect cell's atoms moved by up to 0.01 Å, which gained 0.12 eV, and the defect's structures were given the same moves beforehand. The valence-band top and the gap of 5.19 eV are DD-RSH-CAM's by our DFT code for the crystal's own cell, whose atoms were relaxed likewise, but on a k-mesh and with its symmetry kept. That widened the gap by 0.04 eV. DD-RSH-CAM's share of exact exchange falls from 100% at short range to 25% at long range, which is the inverse of the crystal's electronic permittivity, and is half way between at 0.3 Å.", "At each structure's end our DFT code searched for a lower electronic state, with the net spin free. The atoms were held in that search, so it can miss a state that is lower only once they have moved. For the states that count it found none more than 0.03 eV lower.", "With r²SCAN, VASP also relaxed the states that are stable or nearly so in a larger supercell, of 234 atoms whose images lie 13.5 Å apart, and corrected them likewise. That changed their energies by −0.05 eV at +2 and −0.17 eV at +1. DD-RSH-CAM wasn't run in that cell, and its energies at those charges are given the same changes. A still larger cell might move a level by up to as much again, either way. Any other charge takes the change of the nearest one that was repeated without a trapped carrier. Where its own electron is spread and not trapped, that state takes the change of the one without it.", "As the Fermi level rises through the gap, the defect's charge goes from +2 to +1, then 0. (+2/+1) is shallow: no deeper state of its electron was found, and a hydrogen-like model with a calculated band mass of 0.27 free-electron masses binds it by roughly 0.087 eV. (+1/0) is shallow: no deeper state of its electron was found, and a hydrogen-like model with a calculated band mass of 0.27 free-electron masses binds it by roughly 0.022 eV. No negative state was found to be stable in the gap.", "Counting from the valence-band top, the study from r²SCAN's energies, in HSE06's gap of 3.8 eV, has (+2/+1) at 3.54 eV; (+1/0) not settled. That puts (+2/+1) 0.21 eV below HSE06's conduction-band bottom. That study's energy at a charge of +1 isn't plain r²SCAN's, whose self-interaction tends to spread a carrier. The trapped electron's energy is taken from its orbital, as calculated in the same structure without that carrier. Not all of that study's levels are settled.", "The defect's own relaxation in DD-RSH-CAM gained 0.14 eV at +2 and 0.11 eV at +1.", "No run was made at a negative charge, since the search stops where PBEsol shows no level of the defect's own for more electrons, so such a state isn't ruled out.", "A shallow level's depth isn't the hybrid's own, since the model takes the mass and permittivity that the study in r²SCAN used. In our tests on oxides of Zn, Cd or main-group metals, DD-RSH-CAM's gap was usually wider than the measured one, in nine of them by 0.7 eV on average. So this gap may be too wide, and levels may lie nearer one edge or both than is given."]}, "run_times": ["HSE06 single point, with a search for lower states, in our DFT code (96 atoms): 416 s on 8 vCPUs (AMD EPYC).", "HSE06 relaxation, with a search for lower states, in our DFT code, 3 runs (96 to 97 atoms): 281 to 2,539 s each on 8 vCPUs (Intel Xeon).", "HSE06 band edges of the host in our DFT code (6 atoms): 5 s on 16 vCPUs (AMD EPYC).", "HSE06 relaxation of the host's own cell in our DFT code (6 atoms): 18 s on 8 vCPUs (AMD EPYC).", "HSE06 band edges of the host in our DFT code (6 atoms): 11 s on 8 vCPUs (AMD EPYC).", "DD-RSH-CAM single point, with a search for lower states, in our DFT code (96 atoms): 775 s on 8 vCPUs (Intel Xeon).", "DD-RSH-CAM relaxation, with a search for lower states, in our DFT code, 3 runs (96 to 97 atoms): 439 to 7,652 s each on 8 vCPUs (Intel Xeon).", "DD-RSH-CAM band edges of the host in our DFT code (6 atoms): 8 s on 16 vCPUs (AMD EPYC).", "DD-RSH-CAM relaxation of the host's own cell in our DFT code (6 atoms): 23 s on 8 vCPUs (AMD EPYC).", "DD-RSH-CAM band edges of the host in our DFT code (6 atoms): 26 s on 8 vCPUs (AMD EPYC).", "HSE06 single point of a reference in our DFT code (2 atoms): 28 s on 8 vCPUs (AMD EPYC).", "r²SCAN single point, with a search for lower states, in our DFT code, 3 runs (96 to 97 atoms): 49 to 431 s each on 8 vCPUs (AMD EPYC, Intel Xeon).", "r²SCAN single point of a reference in our DFT code (2 atoms): 6 s on 8 vCPUs (AMD EPYC)."]}